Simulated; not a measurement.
{"material": "amorphous Ti₀.₉Zr₀.₁O₁.₇₁N₀.₁₉ on SiGe", "family": "amorphous insulators on silicon, germanium and other cubic channels", "design": {"channel": "SiGe", "host": "Ti", "guest": "Zr", "share": 0.1, "nitrogen": 0.1}, "what": "one periodic stack of amorphous Ti₀.₉Zr₀.₁O₁.₇₁N₀.₁₉ and SiGe(001), with two interfaces", "formula": "Ti38Zr4Ge44N10O85Si44", "method": "A stack is periodic, with two abrupt interfaces on SiGe(001), and has no native oxide, interlayer, hydrogen or fixed charge. The insulator has just enough extra anions to take the electrons of the faces' cut bonds. The channel is an unstrained, ordered cell of eight atoms, and not a random alloy. The insulator was melted and quenched between the faces by the learned potential PET-MAD, with every mass set to 25 u, under restraints that keep the channel whole, its back bonds free of anions, the anions apart and the film unpolarised. Then r²SCAN relaxed it for up to about eight steps at one k-point, with the channel's inner planes held, and lined up the two sides by the potentials at their atoms. The insulator's edges are medians over 6 cells of the glass alone, which PET-MAD quenched and r²SCAN relaxed. They are from PBE0 with 1/ε∞ of exact exchange, in one snapshot of PET-MAD's zero-point and 300 K vibrations. The channel's edges are HSE06's at r²SCAN's lattice, with the valence edge raised as spin–orbit coupling raises r²SCAN's. The code is our DFT code, but for the channel's lattice and spin–orbit shift and the glass's ε∞, which are VASP's.", "check_against_measurements": {"summary": "This method failed its check, against internal photoemission from one group on 12 channels and photoemission from seven groups on silicon. Between channels, a change in the insulator's conduction edge over the channel's valence edge was 0.68 eV off (root mean square), where 0.5 was allowed and predicting no change gives 0.70. A change of insulator was 0.69 eV off for electrons, against 0.64, and 0.87 for holes, against 0.92. Without silica, both were about twice as far off as predicting no change. Against internal photoemission, the conduction edges of insulators other than silica lay 0.5 eV too low on silicon, on average, and 0.5 eV too high on germanium. Barriers for holes were 0.7 eV too high on average, and Al₂O₃'s and HfO₂'s on silicon 0.9 to 2.3 eV too high. Nine of the alloy channels weren't compared, SiGe among them. The channel's gap, which the barrier for electrons subtracts, is unchecked, as are the density, the permittivity and the bonds.", "properties": {}}, "caveats": ["The potential feels no long-range field, and it sets where the ions near the interface end up, and so the interface's dipole. Melting eight pairs again in r²SCAN moved their mean barriers by up to 0.7 eV, and the standard errors leave that out.", "A stack has a gap if r²SCAN gives it over 0.3 eV at its one k-point. The others are averaged in, and the mean is unsound if they are the majority.", "By our own rule, a cell is partly crystallised if its cations' strongest Bragg peak is over half a perfect crystal's. Glassy ones have 0.15 to 0.4 of it, and some lie between.", "The hybrid's gaps of these glasses can miss those of real films by about 2 eV either way. Silica's is 9.9 eV against a measured 8.9 (Afanas'ev and Stesmans, 2000)."], "this_stack": {"electron_barrier_ev": 0.191, "hole_barrier_ev": 3.008, "r2scan_gap_at_one_k_point_ev": 0.312}, "mean_of_all_stacks": {"electron_barrier_ev": 0.428, "hole_barrier_ev": 2.77, "percent_with_a_gap": 80.0}, "partly_crystallised": false, "strongest_bragg_peak_of_the_cations": 0.181, "mean_atom_of_the_channel_faces": {"bonds_to_insulator_anions": 1.938, "bonds_to_insulator_cations": 0.062, "bonds_along_the_face": 0.0, "share_with_under_four_bonds": 0.062}, "largest_force_left_ev_angstrom": 0.118, "quench_ps": 14.1, "structure_from_learned_potential": {"lattice_angstrom": [[11.106, 0.0, 0.0], [0.0, 11.106, 0.0], [0.0, 0.0, 30.947]], "sites_fractional": [["Si", 0.998, 0.9782, 0.4534], ["Ge", 0.2853, 0.2731, 0.4561], ["Si", 0.0264, 0.5151, 0.4515], ["Ge", 0.2296, 0.7272, 0.4461], ["Si", 0.5343, 0.0199, 0.4558], ["Ge", 0.7243, 0.2184, 0.4384], ["Si", 0.4916, 0.4817, 0.4512], ["Ge", 0.7769, 0.7853, 0.4476], ["Si", 0.1307, 0.375, 0.4076], ["Ge", 0.3879, 0.1199, 0.4093], ["Si", 0.119, 0.8732, 0.4032], ["Ge", 0.3854, 0.6208, 0.405], ["Si", 0.6188, 0.3777, 0.4024], ["Ge", 0.8958, 0.1192, 0.4054], ["Si", 0.6249, 0.8856, 0.4045], ["Ge", 0.8839, 0.6242, 0.407], ["Si", 0.0093, 0.2529, 0.3608], ["Ge", 0.2494, 0.0033, 0.3618], ["Si", 0.0015, 0.7477, 0.3588], ["Ge", 0.2501, 0.5009, 0.36], ["Si", 0.5002, 0.2469, 0.3595], ["Ge", 0.7515, 0.0055, 0.3591], ["Si", 0.5062, 0.7522, 0.3607], ["Ge", 0.7495, 0.5044, 0.3606], ["Si", 0.1223, 0.125, 0.314], ["Ge", 0.3778, 0.375, 0.314], ["Si", 0.1223, 0.625, 0.314], ["Ge", 0.3778, 0.875, 0.314], ["Si", 0.6223, 0.125, 0.314], ["Ge", 0.8778, 0.375, 0.314], ["Si", 0.6223, 0.625, 0.314], ["Ge", 0.8778, 0.875, 0.314], ["Si", 0.0027, 0.0, 0.2692], ["Ge", 0.2472, 0.25, 0.2692], ["Si", 0.0027, 0.5, 0.2692], ["Ge", 0.2472, 0.75, 0.2692], ["Si", 0.5027, 0.0, 0.2692], ["Ge", 0.7472, 0.25, 0.2692], ["Si", 0.5027, 0.5, 0.2692], ["Ge", 0.7472, 0.75, 0.2692], ["Si", 0.1223, 0.375, 0.2243], ["Ge", 0.3778, 0.125, 0.2243], ["Si", 0.1223, 0.875, 0.2243], ["Ge", 0.3778, 0.625, 0.2243], ["Si", 0.6223, 0.375, 0.2243], ["Ge", 0.8778, 0.125, 0.2243], ["Si", 0.6223, 0.875, 0.2243], ["Ge", 0.8778, 0.625, 0.2243], ["Si", 0.0027, 0.25, 0.1794], ["Ge", 0.2472, 0.0, 0.1794], ["Si", 0.0027, 0.75, 0.1794], ["Ge", 0.2472, 0.5, 0.1794], ["Si", 0.5027, 0.25, 0.1794], ["Ge", 0.7472, 0.0, 0.1794], ["Si", 0.5027, 0.75, 0.1794], ["Ge", 0.7472, 0.5, 0.1794], ["Si", 0.1223, 0.125, 0.1346], ["Ge", 0.3778, 0.375, 0.1346], ["Si", 0.1223, 0.625, 0.1346], ["Ge", 0.3778, 0.875, 0.1346], ["Si", 0.6223, 0.125, 0.1346], ["Ge", 0.8778, 0.375, 0.1346], ["Si", 0.6223, 0.625, 0.1346], ["Ge", 0.8778, 0.875, 0.1346], ["Si", 0.0034, 0.0031, 0.0888], ["Ge", 0.2431, 0.2472, 0.0888], ["Si", 0.0014, 0.5009, 0.0901], ["Ge", 0.241, 0.7554, 0.0886], ["Si", 0.4965, 0.0089, 0.0889], ["Ge", 0.7429, 0.2499, 0.0894], ["Si", 0.5006, 0.5056, 0.09], ["Ge", 0.7415, 0.7526, 0.0887], ["Si", 0.1086, 0.3659, 0.0452], ["Ge", 0.3731, 0.1311, 0.0415], ["Si", 0.117, 0.8794, 0.0413], ["Ge", 0.3788, 0.6357, 0.0457], ["Si", 0.6102, 0.3726, 0.046], ["Ge", 0.8825, 0.1338, 0.0453], ["Si", 0.614, 0.8844, 0.0445], ["Ge", 0.8783, 0.627, 0.0467], ["Si", 0.9724, 0.2689, 0.9937], ["Ge", 0.2611, 0.9881, 0.9941], ["Si", 0.9639, 0.7763, 0.0007], ["Ge", 0.253, 0.4874, 0.0101], ["Si", 0.4627, 0.2892, 0.9977], ["Ge", 0.7598, 1.0, 0.0026], ["Si", 0.4775, 0.7799, 0.9994], ["Ge", 0.7637, 0.4774, 0.0067], ["Ti", 0.0397, 0.1493, 0.8088], ["Ti", 0.2595, 0.1813, 0.7003], ["O", 0.037, 0.5924, 0.8201], ["O", 0.3547, 0.5564, 0.7313], ["O", 0.3559, 0.4452, 0.5927], ["O", 0.1178, 0.2914, 0.794], ["Ti", 0.4802, 0.5242, 0.626], ["Ti", 0.1735, 0.7465, 0.6443], ["O", 0.0431, 0.8428, 0.6501], ["Ti", 0.013, 0.8658, 0.7929], ["Ti", 0.5832, 0.1514, 0.8178], ["O", 0.4487, 0.792, 0.724], ["Ti", 0.5027, 0.123, 0.635], ["Ti", 0.6281, 0.6471, 0.5315], ["O", 0.6908, 0.1476, 0.7729], ["O", 0.5097, 0.741, 0.5537], ["N", 0.4267, 0.972, 0.6265], ["O", 0.0825, 0.0217, 0.5907], ["O", 0.1773, 0.5323, 0.9589], ["Zr", 0.8567, 0.1263, 0.9018], ["O", 0.117, 0.5073, 0.7528], ["O", 0.3223, 0.7307, 0.9059], ["Ti", 0.2789, 0.2573, 0.7967], ["Ti", 0.3496, 0.3022, 0.5666], ["Ti", 0.415, 0.6677, 0.7705], ["O", 0.7794, 0.3828, 0.6521], ["O", 0.0169, 0.1241, 0.8672], ["O", 0.1735, 0.5919, 0.6677], ["Ti", 0.9268, 0.8186, 0.8956], ["N", 0.6309, 0.1281, 0.4691], ["Ti", 0.8208, 0.4392, 0.8625], ["Ti", 0.0862, 0.2895, 0.6204], ["N", 0.993, 0.019, 0.7698], ["Zr", 0.3773, 0.8573, 0.5385], ["O", 0.0305, 0.2371, 0.5534], ["O", 0.2797, 0.777, 0.4967], ["O", 0.6985, 0.0979, 0.8675], ["O", 0.884, 0.0403, 0.6886], ["O", 0.6096, 0.855, 0.6715], ["Ti", 0.1596, 0.1482, 0.9064], ["O", 0.8709, 0.372, 0.9853], ["Ti", 0.2048, 0.4748, 0.707], ["N", 0.2172, 0.0402, 0.9419], ["O", 0.4106, 0.1802, 0.6802], ["N", 0.2848, 0.6607, 0.8098], ["O", 0.3941, 0.3884, 0.4723], ["Ti", 0.2401, 0.7672, 0.8553], ["Ti", 0.0697, 0.5976, 0.914], ["O", 0.3148, 0.4034, 0.8245], ["O", 0.7331, 0.0795, 0.9515], ["O", 0.5746, 0.489, 0.575], ["O", 0.4766, 0.0383, 0.8059], ["Ti", 0.6585, 0.6487, 0.9191], ["O", 0.9328, 0.5272, 0.8967], ["O", 0.6645, 0.4005, 0.7358], ["O", 0.371, 0.8689, 0.9829], ["Ti", 0.9548, 0.3783, 0.5475], ["O", 0.6731, 0.6583, 0.7224], ["O", 0.1843, 0.0741, 0.6651], ["O", 0.1852, 0.5241, 0.8786], ["O", 0.4796, 0.43, 0.6738], ["O", 0.9987, 0.7187, 0.9541], ["O", 0.4715, 0.9521, 0.4957], ["O", 0.9548, 0.1924, 0.635], ["O", 0.4389, 0.475, 0.8987], ["Ti", 0.6237, 0.8058, 0.7323], ["O", 0.2725, 0.1073, 0.7563], ["O", 0.7692, 0.6075, 0.5643], ["O", 0.5321, 0.2207, 0.9592], ["O", 0.8275, 0.3065, 0.8922], ["Ti", 0.9315, 0.5947, 0.7728], ["O", 0.6994, 0.5431, 0.9603], ["N", 0.6705, 0.1212, 0.654], ["O", 0.5052, 0.9819, 0.9166], ["Ti", 0.636, 0.6492, 0.8202], ["O", 0.9281, 0.9605, 0.9178], ["Zr", 0.4738, 0.4103, 0.739], ["O", 0.2305, 0.2316, 0.5973], ["O", 0.8864, 0.1964, 0.7997], ["O", 0.0055, 0.2018, 0.9483], ["Ti", 0.8422, 0.0752, 0.7485], ["O", 0.0857, 0.7472, 0.8825], ["Ti", 0.1824, 0.5238, 0.8135], ["Ti", 0.4531, 0.8264, 0.9005], ["Ti", 0.8119, 0.227, 0.6642], ["Ti", 0.9809, 0.9924, 0.6359], ["O", 0.7885, 0.6436, 0.8021], ["Ti", 0.2513, 0.9762, 0.6163], ["Ti", 0.7753, 0.316, 0.7768], ["O", 0.2873, 0.0163, 0.5576], ["O", 0.5401, 0.7391, 0.9535], ["Zr", 0.5039, 0.4015, 0.8454], ["O", 0.7813, 0.7445, 0.9103], ["O", 0.9716, 0.4505, 0.4939], ["O", 0.2391, 0.8122, 0.5936], ["O", 0.5678, 0.5476, 0.488], ["N", 0.5194, 0.5401, 0.7939], ["O", 0.4743, 0.2778, 0.7893], ["O", 0.1725, 0.8863, 0.8118], ["Ti", 0.7266, 0.4814, 0.5957], ["O", 0.3641, 0.8847, 0.852], ["O", 0.2383, 0.292, 0.9114], ["Ti", 0.1439, 0.1109, 0.5378], ["O", 0.3006, 0.334, 0.7361], ["O", 0.0311, 0.4287, 0.5988], ["O", 0.5606, 0.7717, 0.7897], ["O", 0.4231, 0.6759, 0.639], ["O", 0.4761, 0.218, 0.5877], ["O", 0.6702, 0.5294, 0.8703], ["Ti", 0.2944, 0.4377, 0.9216], ["Ti", 0.4381, 0.8229, 0.6629], ["N", 0.2434, 0.1293, 0.8396], ["O", 0.7063, 0.7479, 0.4963], ["O", 0.5641, 0.7308, 0.8718], ["O", 0.89, 0.8875, 0.4679], ["O", 0.9784, 0.7444, 0.7554], ["O", 0.1248, 0.6154, 0.4653], ["O", 0.6768, 0.3354, 0.8245], ["O", 0.8336, 0.94, 0.6196], ["O", 0.8769, 0.4266, 0.8048], ["O", 0.8535, 0.8699, 0.9939], ["O", 0.5101, 0.2243, 0.8715], ["O", 0.8038, 0.3585, 0.5633], ["O", 0.7371, 0.9345, 0.7343], ["O", 0.8443, 0.2402, 0.7224], ["Ti", 0.7362, 0.9701, 0.6664], ["O", 0.1554, 0.3254, 0.6759], ["Ti", 0.3084, 0.0072, 0.8093], ["N", 0.0794, 0.0457, 0.4916], ["Ti", 0.5795, 0.1209, 0.9146], ["O", 0.9106, 0.8578, 0.8383], ["O", 0.2699, 0.8494, 0.6731], ["N", 0.3621, 0.3938, 0.9807], ["Ti", 0.7314, 0.5123, 0.6964], ["O", 0.2609, 0.2403, 0.5132], ["O", 0.6563, 0.5662, 0.6447], ["O", 0.8778, 0.527, 0.7199]]}, "structure_after_r2scan": {"lattice_angstrom": [[11.106, 0.0, 0.0], [0.0, 11.106, 0.0], [0.0, 0.0, 30.947]], "sites_fractional": [["Si", 0.0003, 0.9749, 0.4501], ["Ge", 0.2887, 0.2723, 0.4533], ["Si", 0.0307, 0.5121, 0.449], ["Ge", 0.233, 0.7241, 0.4451], ["Si", 0.5377, 0.0143, 0.4532], ["Ge", 0.7244, 0.215, 0.437], ["Si", 0.4952, 0.4779, 0.4482], ["Ge", 0.7822, 0.7832, 0.4454], ["Si", 0.1339, 0.372, 0.4064], ["Ge", 0.3878, 0.1163, 0.409], ["Si", 0.1234, 0.8685, 0.4023], ["Ge", 0.3888, 0.6215, 0.4046], ["Si", 0.6217, 0.3727, 0.4008], ["Ge", 0.8981, 0.1212, 0.4054], ["Si", 0.6297, 0.881, 0.4034], ["Ge", 0.8851, 0.6211, 0.4066], ["Si", 0.0095, 0.2528, 0.3597], ["Ge", 0.2494, 0.0021, 0.3607], ["Si", 0.0017, 0.7464, 0.3583], ["Ge", 0.2519, 0.5012, 0.3594], ["Si", 0.4986, 0.2447, 0.3588], ["Ge", 0.7528, 0.0061, 0.3588], ["Si", 0.5073, 0.7525, 0.3595], ["Ge", 0.7497, 0.503, 0.3597], ["Si", 0.1223, 0.125, 0.314], ["Ge", 0.3778, 0.375, 0.314], ["Si", 0.1223, 0.625, 0.314], ["Ge", 0.3778, 0.875, 0.314], ["Si", 0.6223, 0.125, 0.314], ["Ge", 0.8778, 0.375, 0.314], ["Si", 0.6223, 0.625, 0.314], ["Ge", 0.8778, 0.875, 0.314], ["Si", 0.0027, 0.0, 0.2692], ["Ge", 0.2472, 0.25, 0.2692], ["Si", 0.0027, 0.5, 0.2692], ["Ge", 0.2472, 0.75, 0.2692], ["Si", 0.5027, 0.0, 0.2692], ["Ge", 0.7472, 0.25, 0.2692], ["Si", 0.5027, 0.5, 0.2692], ["Ge", 0.7472, 0.75, 0.2692], ["Si", 0.1223, 0.375, 0.2243], ["Ge", 0.3778, 0.125, 0.2243], ["Si", 0.1223, 0.875, 0.2243], ["Ge", 0.3778, 0.625, 0.2243], ["Si", 0.6223, 0.375, 0.2243], ["Ge", 0.8778, 0.125, 0.2243], ["Si", 0.6223, 0.875, 0.2243], ["Ge", 0.8778, 0.625, 0.2243], ["Si", 0.0027, 0.25, 0.1794], ["Ge", 0.2472, 0.0, 0.1794], ["Si", 0.0027, 0.75, 0.1794], ["Ge", 0.2472, 0.5, 0.1794], ["Si", 0.5027, 0.25, 0.1794], ["Ge", 0.7472, 0.0, 0.1794], ["Si", 0.5027, 0.75, 0.1794], ["Ge", 0.7472, 0.5, 0.1794], ["Si", 0.1223, 0.125, 0.1346], ["Ge", 0.3778, 0.375, 0.1346], ["Si", 0.1223, 0.625, 0.1346], ["Ge", 0.3778, 0.875, 0.1346], ["Si", 0.6223, 0.125, 0.1346], ["Ge", 0.8778, 0.375, 0.1346], ["Si", 0.6223, 0.625, 0.1346], ["Ge", 0.8778, 0.875, 0.1346], ["Si", 0.0039, 0.0011, 0.0887], ["Ge", 0.2437, 0.2468, 0.0891], ["Si", 0.0006, 0.5016, 0.0902], ["Ge", 0.2427, 0.753, 0.0885], ["Si", 0.4976, 0.0076, 0.0889], ["Ge", 0.7423, 0.2497, 0.0896], ["Si", 0.5007, 0.5041, 0.0895], ["Ge", 0.7421, 0.7527, 0.0887], ["Si", 0.1094, 0.3672, 0.0453], ["Ge", 0.3729, 0.1284, 0.0413], ["Si", 0.1164, 0.8744, 0.041], ["Ge", 0.3793, 0.6331, 0.0438], ["Si", 0.6089, 0.37, 0.0449], ["Ge", 0.8799, 0.1305, 0.0452], ["Si", 0.6137, 0.8822, 0.0434], ["Ge", 0.8769, 0.6264, 0.0456], ["Si", 0.9698, 0.27, 0.9965], ["Ge", 0.2609, 0.9826, 0.996], ["Si", 0.9636, 0.7736, 0.9993], ["Ge", 0.2549, 0.483, 0.0086], ["Si", 0.4631, 0.2827, 0.9969], ["Ge", 0.7604, 0.996, 0.0012], ["Si", 0.4776, 0.7787, 0.9981], ["Ge", 0.7623, 0.4754, 0.0069], ["Ti", 0.0472, 0.131, 0.8082], ["Ti", 0.2703, 0.1667, 0.6949], ["O", 0.0502, 0.6049, 0.8143], ["O", 0.3636, 0.5415, 0.7288], ["O", 0.3683, 0.4305, 0.5908], ["O", 0.1183, 0.2592, 0.7809], ["Ti", 0.4938, 0.5103, 0.6234], ["Ti", 0.1867, 0.7346, 0.6433], ["O", 0.0587, 0.8338, 0.6485], ["Ti", 0.016, 0.8454, 0.7909], ["Ti", 0.5851, 0.1391, 0.8149], ["O", 0.4613, 0.7771, 0.7206], ["Ti", 0.5137, 0.1039, 0.6294], ["Ti", 0.6378, 0.6382, 0.5281], ["O", 0.6961, 0.135, 0.7712], ["O", 0.5193, 0.7272, 0.552], ["N", 0.4375, 0.9532, 0.6204], ["O", 0.0905, 0.0094, 0.5873], ["O", 0.1789, 0.5245, 0.9562], ["Zr", 0.8539, 0.1206, 0.8982], ["O", 0.126, 0.4915, 0.7515], ["O", 0.326, 0.7205, 0.9039], ["Ti", 0.2789, 0.2417, 0.7896], ["Ti", 0.3585, 0.2889, 0.5639], ["Ti", 0.4257, 0.6551, 0.7668], ["O", 0.7878, 0.367, 0.6499], ["O", 0.0236, 0.1223, 0.8682], ["O", 0.1835, 0.5789, 0.6663], ["Ti", 0.9291, 0.811, 0.8949], ["N", 0.6333, 0.122, 0.4672], ["Ti", 0.8261, 0.4353, 0.8601], ["Ti", 0.0926, 0.2793, 0.6169], ["N", 0.9951, 0.002, 0.7699], ["Zr", 0.39, 0.848, 0.5365], ["O", 0.0386, 0.2282, 0.5508], ["O", 0.2861, 0.7708, 0.496], ["O", 0.6996, 0.0909, 0.8652], ["O", 0.8933, 0.0281, 0.6871], ["O", 0.6218, 0.8412, 0.6687], ["Ti", 0.1433, 0.1514, 0.9144], ["O", 0.8694, 0.3706, 0.9845], ["Ti", 0.2122, 0.4592, 0.7048], ["N", 0.213, 0.0407, 0.9447], ["O", 0.419, 0.1645, 0.673], ["N", 0.2993, 0.6542, 0.8073], ["O", 0.3948, 0.3885, 0.4697], ["Ti", 0.2444, 0.7576, 0.8533], ["Ti", 0.0758, 0.5939, 0.9123], ["O", 0.3115, 0.3906, 0.8178], ["O", 0.734, 0.0767, 0.9491], ["O", 0.5853, 0.4724, 0.5724], ["O", 0.4825, 0.0232, 0.8032], ["Ti", 0.6591, 0.6419, 0.9179], ["O", 0.9396, 0.5268, 0.8918], ["O", 0.6754, 0.3863, 0.7339], ["O", 0.3711, 0.8661, 0.9806], ["Ti", 0.9625, 0.3693, 0.5443], ["O", 0.6839, 0.6436, 0.7194], ["O", 0.1885, 0.0595, 0.6607], ["O", 0.1895, 0.5236, 0.8747], ["O", 0.4961, 0.4167, 0.6712], ["O", 0.9986, 0.7145, 0.9524], ["O", 0.4797, 0.9428, 0.4937], ["O", 0.9633, 0.1798, 0.6327], ["O", 0.4372, 0.4639, 0.8945], ["Ti", 0.6348, 0.791, 0.7297], ["O", 0.2908, 0.0903, 0.7489], ["O", 0.7796, 0.5934, 0.5601], ["O", 0.5284, 0.2139, 0.9571], ["O", 0.8351, 0.3025, 0.8897], ["Ti", 0.9382, 0.5838, 0.7703], ["O", 0.7009, 0.538, 0.9588], ["N", 0.6815, 0.1055, 0.6507], ["O", 0.5069, 0.9749, 0.9144], ["Ti", 0.6412, 0.6368, 0.8189], ["O", 0.9279, 0.9564, 0.9141], ["Zr", 0.4848, 0.3967, 0.7363], ["O", 0.2382, 0.2211, 0.5945], ["O", 0.8903, 0.1803, 0.8002], ["O", 0.007, 0.2031, 0.9508], ["Ti", 0.8466, 0.062, 0.7477], ["O", 0.0919, 0.7449, 0.8823], ["Ti", 0.1943, 0.5222, 0.811], ["Ti", 0.4555, 0.818, 0.8988], ["Ti", 0.8208, 0.2121, 0.6627], ["Ti", 0.9938, 0.9831, 0.6345], ["O", 0.7934, 0.6235, 0.8014], ["Ti", 0.256, 0.9627, 0.6121], ["Ti", 0.786, 0.3033, 0.7765], ["O", 0.2939, 0.0064, 0.5549], ["O", 0.5413, 0.7354, 0.9522], ["Zr", 0.5052, 0.3888, 0.8427], ["O", 0.7823, 0.7367, 0.908], ["O", 0.9769, 0.4446, 0.4914], ["O", 0.2456, 0.7998, 0.5916], ["O", 0.5752, 0.5396, 0.4853], ["N", 0.5284, 0.5273, 0.7911], ["O", 0.4799, 0.2655, 0.7865], ["O", 0.1778, 0.8698, 0.8069], ["Ti", 0.7367, 0.4697, 0.5924], ["O", 0.3628, 0.8784, 0.8511], ["O", 0.2388, 0.2853, 0.9062], ["Ti", 0.1517, 0.1018, 0.5343], ["O", 0.313, 0.3187, 0.7297], ["O", 0.0376, 0.4191, 0.5958], ["O", 0.5701, 0.7588, 0.7868], ["O", 0.4329, 0.662, 0.6357], ["O", 0.4854, 0.2003, 0.5829], ["O", 0.6721, 0.5206, 0.8692], ["Ti", 0.2965, 0.4277, 0.9204], ["Ti", 0.4517, 0.8092, 0.659], ["N", 0.2435, 0.1156, 0.8298], ["O", 0.7117, 0.7443, 0.4945], ["O", 0.5641, 0.7223, 0.8698], ["O", 0.8927, 0.886, 0.4662], ["O", 0.9668, 0.7354, 0.7506], ["O", 0.1285, 0.6118, 0.4639], ["O", 0.683, 0.3283, 0.8219], ["O", 0.8485, 0.9274, 0.6176], ["O", 0.8908, 0.4141, 0.8038], ["O", 0.8555, 0.8685, 0.9902], ["O", 0.5127, 0.215, 0.8685], ["O", 0.8131, 0.3448, 0.5608], ["O", 0.7454, 0.9216, 0.7321], ["O", 0.8519, 0.2249, 0.7214], ["Ti", 0.7491, 0.9557, 0.6638], ["O", 0.1626, 0.3136, 0.672], ["Ti", 0.3126, 0.9913, 0.8033], ["N", 0.0866, 0.0394, 0.4883], ["Ti", 0.5792, 0.1142, 0.9135], ["O", 0.9148, 0.8407, 0.8366], ["O", 0.2847, 0.8363, 0.6714], ["N", 0.361, 0.3861, 0.9786], ["Ti", 0.7419, 0.496, 0.6939], ["O", 0.2683, 0.232, 0.5105], ["O", 0.6692, 0.5547, 0.6414], ["O", 0.8876, 0.511, 0.7173]]}, "definitions": "The barrier for holes is the channel's valence edge less the insulator's, and that for electrons is the insulator's conduction edge less the channel's. By our own rule, the glass's valence edge passes over one filled level for every 20 anions, which in oxides usually puts it 0.2 to 0.7 eV under the highest, and with nitrogen can put it further. Its conduction edge passes over up to as many empty levels that are spread over fewer than ten atoms.", "run_times": ["r²SCAN and HSE06 on the channel's crystal in our DFT code (8 atoms): 40 s on 16 vCPUs (AMD EPYC).", "melt, quench and vibrations of the glass with PET-MAD, 6 runs (105 atoms): 2,670 to 7,384 s each on 4 vCPUs (AMD EPYC).", "r²SCAN relaxation of the glass in our DFT code, 6 runs (105 atoms): 166 to 829 s each on 16 vCPUs (AMD EPYC, Intel Xeon).", "levels of the glass in our DFT code, once with HSE06 and twice with dielectric-dependent PBE0, 6 runs (105 atoms): 437 to 533 s each on 16 vCPUs (AMD EPYC, Intel Xeon).", "melt and quench of the insulator on the channel with PET-MAD, 10 runs (225 atoms): 914 to 1,251 s each on 16 vCPUs (AMD EPYC, Intel Xeon).", "r²SCAN relaxation of the stack in our DFT code, 10 runs (225 atoms): 225 to 494 s each on 16 vCPUs (AMD EPYC, Intel Xeon)."]}